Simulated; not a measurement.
{"formula": "KAtBr2", "space_group": "R-3m", "property": "relaxed structure and formation energy", "method": {"name": "r²SCAN+rVV10", "program": "our DFT code", "known_error": "On compounds with a large volume per atom in our tests, it missed measured formation enthalpies by 0.06 eV per atom and volumes by 1.7% on average."}, "notes": ["A learned potential took the relaxation's first steps, and DFT finished it. No distortion of lower symmetry was looked for, except any that an order of spins or orbitals brings, so the crystal may be unstable against one.", "The values with spin–orbit coupling rest on a further run, with no atom moved. All the others leave it out. In our tests on six compounds, our DFT code and VASP differed by 0.01 eV per atom on average in the coupling's effect on the formation energy.", "The hull is built from a list of measured and predicted phases of these elements, in the same method. Most of those were relaxed by a learned potential and then loosely by DFT, which in a few left the potential's cell as it was.", "The formation energy is relative to bcc K, solid At₂ (a calculated form, as the solid has never been made) and solid Br₂.", "Our list of phases has no other structure of this formula, so none was compared.", "Nearly all the compounds of At from which the hull is built are copies of like elements' compounds, so a missing competing phase is likelier than usual.", "Spin–orbit coupling, left out unless a result names it, is strong in At. In our r²SCAN tests it raised four astatides' formation energies by 0.2 eV per At atom, lowered KAtF₄'s by as much, and narrowed the astatides' gaps by up to 0.9 eV.", "Astatine has no stable isotope, so this crystal is radioactive.", "The gap of a halide in r²SCAN+rVV10 is typically 25 to 35% too narrow, by our tests.", "With spin–orbit coupling a gap in r²SCAN+rVV10 is usually too narrow, so it needn't be nearer the real one than the gap without."], "values": {"formation_energy_eV_per_atom": -1.008, "energy_above_hull_meV_per_atom": 58, "band_gap_eV": 1.73, "gap_is_direct": false, "least_direct_gap_eV": 1.86, "density_g_per_cm3": 3.67, "volume_Å3_per_atom": 46.29, "magnetic_order": "none", "formation_energy_with_spin_orbit_eV_per_atom": -1.04, "band_gap_with_spin_orbit_eV": 1.32, "least_direct_gap_with_spin_orbit_eV": 1.44, "dimensions_of_bonding": 3, "is_polar": false, "nearest_neighbours_Å": {"At–Br": 2.79, "K–Br": 3.25}, "neighbours": {"K": "6 Br at 3.25 Å [KBr₆ octahedron, angles 79 to 101°]", "At": "2 Br at 2.79 Å (180° apart)", "Br": "1 At at 2.79 Å and 3 K at 3.25 Å"}, "lowest_mixture_of_other_formulas": [{"formula": "KAtBr4", "space_group": "I4/mcm", "share_of_atoms": 0.5, "formation_energy_eV_per_atom": -0.813, "structure_is_by_analogy": true}, {"formula": "KBr", "space_group": "Fm-3m", "share_of_atoms": 0.333, "formation_energy_eV_per_atom": -1.979, "structure_is_from": "the Materials Project"}, {"formula": "At", "share_of_atoms": 0.167}], "energy_above_that_mixture_meV_per_atom": 58}, "structure": {"cell": {"a": 5.005, "c": 25.612}, "sites": [["K", "3a", 0, 0, 0], ["At", "3b", 0, 0, 0.5], ["Br", "6c", 0, 0, 0.3911]], "relaxed_in": "r²SCAN+rVV10", "before_relaxation": {"source": "a guess, made by putting other elements into another crystal's structure, with its cell estimated from like compounds, by learned potentials and a fit to DFT's volumes", "space_group": "R-3m", "cell": {"a": 5.262, "c": 25.161}, "sites": [["K", "3a", 0, 0, 0], ["At", "3b", 0, 0, 0.5], ["Br", "6c", 0, 0, 0.389]]}}, "notes_on_the_results": {"notes": ["The relaxed crystal is itself among the listed phases, one built by analogy with a form of KIBr₂.", "No moments survive from a start with parallel spins.", "The band gap is indirect, from Γ to the zone-boundary point k = (0, 0, 1.5). The least direct gap lies at the zone-boundary point k = (0, 0, 1.5). Here k is in the reciprocal axes of the conventional cell."]}, "run_times": {"relaxation_and_ground_state": ["The learned potential PET-MAD, first guess at the structure, which DFT may not use (4 atoms): 12 s on 4 vCPUs (AMD EPYC).", "Our DFT code, r²SCAN+rVV10 single point, 2 runs (4 atoms): 9 s (32 k-points) and 18 s (49 k-points, spin-polarised) on 4 vCPUs (Intel Xeon).", "Our DFT code, r²SCAN+rVV10 relaxation, 2 runs (4 atoms): 38 s (242 k-points, 3 steps) and 2.5 min (49 k-points, 23 steps) on 4 vCPUs (Intel Xeon).", "Our DFT code, r²SCAN+rVV10 single point with band energies, 2 runs (4 atoms, 50 k-points): 10 s (bands at 6 k-points) and 13 s (bands at 35 k-points) on 4 vCPUs (Intel Xeon).", "Our DFT code, r²SCAN+rVV10+SOC single point with band energies (4 atoms, 32 k-points, bands at 10 k-points): 32 s on 4 vCPUs (Intel Xeon).", "Our DFT code, r²SCAN+rVV10+SOC single point with band energies (4 atoms, 32 k-points, with a search for the band edges over many further k-points): 26 s on 16 vCPUs (Intel Xeon).", "Together these used 26 vCPU-minutes."]}}